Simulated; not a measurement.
{"material": "a (110) superlattice of rock-salt MgO and BeO, with 5 and 1 planes of cations in turn, stress-free", "wanted": "its energy against competing phases", "series": ["a (hkl) superlattice of rock-salt MgO and BeO, with 5 and 1 planes of cations in turn, stress-free: the layers' plane changes", "a (110) superlattice of rock-salt MgO and BeO, stress-free: the number of planes of each changes"], "method": "Plane-wave PAW DFT in VASP 6.6.1 (a patched build, r10), at 0 K and without spin, in a neutral periodic cell, Mg₁₀Be₂O₁₂. It has a cutoff of 600 eV, mostly the GW potentials, a correction for Pulay stress, and 9 k-points, moved a quarter of a step off Γ. The learned potential PET-MAD searched for distortions from 34 shaken starts, and PBEsol relaxed its lowest 2 minima and went on from the lowest. Each functional relaxed the atoms and the lattice itself, and went on downhill wherever a vibration at Γ was unstable, alone or with a strain, whose stiffness was taken from the learned potential. So only distortions with this cell's period were tried. PBEsol then relaxed the cell again from the lowest minimum of at least eight more searches, each four times as long as the first and from another seed. None ended in another form of this phase that was clearly lower. Lower forms may remain. Each other phase has its own search and relaxations, in a cell and on a k-mesh of its own. The wurtzite cell had no test of its vibrations in DFT. HSE06's energies are for the r²SCAN+rVV10 structures, as PBEsol's on a fine k-mesh plus the hybrid's change from it on a coarse one.", "definitions": "A formula unit is that of the undoped host, MgO, with its share of any added or missing atoms. Energies have no zero-point or thermal part, and no surfaces. A cell's framework is the bonds of the cations on Mg's sites, up to 1.3 times each one's mean length. The cell counts as its phase while it keeps most of the ideal framework's bonds, gains few others, and keeps roughly its shape, so it may be tilted, distorted, or rebuilt around a dopant. Coordinations are Hoppe's effective ones. Wurtzite includes its flattened form, in which each atom has five bonds. Other compounds of these elements, which weren't tried, may lie lower.", "known_errors": ["Against measurements, where the first method is judged by marks that were set beforehand.", "Whether (Be,Mg)O films grow as rock salt or as wurtzite, in r²SCAN+rVV10, PBEsol, the LDA and HSE06: it's right in 2, 2, 2 and 2 of 2 (mark 100%). That passes.", "No superlattice has a check against measurements.", "No energy of splitting has a check against measurements.", "In four cases, finer k-meshes moved these energies by up to 1.5 meV per formula unit (6% of that difference), and HSE06's by up to 4 meV (1% of that one).", "The learned potential slightly favours polar forms. Of the first 135 cells that were searched again from another seed, two ended lower, by 1 and 4 meV per formula unit. "], "a_formula_unit_could_split_into": {"rock-salt MgO": 0.833, "wurtzite BeO": 0.167}, "its energy over the compounds into which it could split, in meV per formula unit": {"r²SCAN+rVV10": 171.3, "PBEsol": 167.7, "LDA": 176.8, "HSE06": 168.1, "methods_agree_on_the_sign": "yes"}, "each_phase_in_r²SCAN+rVV10": {"rock-salt": {"space_group": "Pm", "a_b_c_A": [4.143, 4.143, 4.214], "volume_per_formula_unit_A3": 18.08, "mean_bond_A_and_coordination": {"Mg": [2.088, 5.9], "Be": [1.584, 3.0]}, "framework's_bonds": {"ideal": 72, "lost": 6, "new": 0}, "largest_shift_from_an_ideal_site_A": 0.88, "HSE06_gap_eV": 6.62}, "rock-salt MgO": {"space_group": "Fm-3m", "a_b_c_A": [4.187, 4.187, 4.187], "volume_per_formula_unit_A3": 18.35, "mean_bond_A_and_coordination": {"Mg": [2.093, 6.0]}, "framework's_bonds": {"ideal": 48, "lost": 0, "new": 0}, "largest_shift_from_an_ideal_site_A": 0.0, "HSE06_gap_eV": 6.66}, "wurtzite BeO": {"space_group": "P6_3mc", "a_b_c_A": [2.691, 2.691, 4.37], "volume_per_formula_unit_A3": 13.7, "mean_bond_A_and_coordination": {"Be": [1.645, 4.0]}, "framework's_bonds": {"ideal": 16, "lost": 0, "new": 0}, "largest_shift_from_an_ideal_site_A": 0.03, "HSE06_gap_eV": 9.6}}, "run_times": ["a search with the learned potential PET-MAD, 3 runs (8 to 24 atoms): 26 to 79 s each on 16 vCPUs (AMD EPYC).", "PBEsol relaxation in VASP, 10 runs (8 to 24 atoms): 9 to 107 s each on 16 vCPUs (AMD EPYC, Intel Xeon).", "PBEsol forces on displaced atoms in VASP, 3 runs (16 to 24 atoms): 86 to 1,053 s each on 16 vCPUs (AMD EPYC).", "r²SCAN+rVV10 relaxation in VASP, 3 runs (8 to 24 atoms): 57 to 499 s each on 16 vCPUs (AMD EPYC, Intel Xeon).", "PBEsol permittivity and Born charges by perturbation theory in VASP, 3 runs (16 to 24 atoms): 111 to 296 s each on 16 vCPUs (AMD EPYC, Intel Xeon).", "r²SCAN+rVV10 forces on displaced atoms in VASP, 3 runs (16 to 24 atoms): 363 to 459 s each on 16 vCPUs (AMD EPYC, Intel Xeon).", "r²SCAN+rVV10 relaxation under constant forces in VASP (24 atoms): 292 s on 16 vCPUs (AMD EPYC).", "PBEsol relaxation under constant forces in VASP (24 atoms): 114 s on 16 vCPUs (AMD EPYC).", "LDA relaxation in VASP, 3 runs (8 to 24 atoms): 5 to 86 s each on 16 vCPUs (AMD EPYC, Intel Xeon).", "LDA forces on displaced atoms in VASP, 2 runs (16 to 24 atoms): 42 to 480 s each on 16 vCPUs (AMD EPYC).", "LDA permittivity and Born charges by perturbation theory in VASP (24 atoms): 196 s on 16 vCPUs (AMD EPYC).", "LDA relaxation under constant forces in VASP (24 atoms): 107 s on 16 vCPUs (AMD EPYC).", "a search with the learned potential PET-MAD, 8 runs (24 atoms): 59 to 152 s each on 32 vCPUs (AMD EPYC, Intel Xeon).", "r²SCAN+rVV10 levels on a fine mesh in VASP (24 atoms): 280 s on 16 vCPUs (AMD EPYC).", "PBEsol levels on a fine mesh in VASP, 4 runs (8 to 24 atoms): 25 to 160 s each on 16 vCPUs (AMD EPYC, Intel Xeon).", "LDA levels on a fine mesh in VASP (24 atoms): 154 s on 16 vCPUs (AMD EPYC).", "HSE06 single point in VASP, 3 runs (8 to 24 atoms): 30 to 140 s each on 32 vCPUs (AMD EPYC).", "dielectric-dependent hybrid single point in VASP (24 atoms): 166 s on 32 vCPUs (AMD EPYC)."]}